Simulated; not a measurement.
{"material": "TiPt₃ on Si(111)", "family": "metallic compounds on silicon and germanium", "design": {"semiconductor": "Si", "face": "(111)", "contact": "TiPt3"}, "name": "TiPt₃ on Si(111)", "semiconductor": "Si", "semiconductor_face": "(111)", "contact": "TiPt3", "contact_structure": "relaxed from COD 1539263", "contact_space_group": "Pm-3m", "spin": "none, so any magnetic order is left out", "terminating_element": null, "segregated_element": null, "method": "Periodic cells of alternating semiconductor and contact, each with two interfaces and its own orientation of the contact, which takes the strain. The learned potential PET-MAD chose each cell's endings and arrangement. Our DFT code then relaxed all but the semiconductor's middle in r²SCAN (PAW, 480 eV). A barrier joins r²SCAN's Fermi level to the bulk's HSE06 band edges through the electrostatic potential in that middle, with spin–orbit coupling in the valence edge. It and the interface energy are means of the cell's two interfaces. The interface energy is against the bulk semiconductor and the strained contact, whose strain energy is the learned potential's, at the chemical potentials given, which are in the middle of any range that is left free, and against the pure element for any added atoms. That with no reservoir has each cell at the potentials that favour it least, of those that the two crystals allow. A relaxation has settled once its forces are under 0.12 eV/Å and the next step promises under 0.03 eV, or once they are under 0.35 eV/Å and two steps have gained under 0.03 eV.", "check_against_measurements": {"summary": "This method failed its comparison with measurements on such contacts. Against published barriers of 12 compound contacts on Si and Ge, half of them sputtered nitrides and most with one reading, it was 0.30 eV off (root mean square). The difference between two contacts was 0.36 eV off, which is worse than the 0.26 eV of predicting none, and had the right sign in only 7 of 18 pairs that differ by 0.2 eV or more. Three of the nitrides, including the worst miss, had an amorphous layer at the interface, which the calculation lacks, but it fails without them too. SiGe and interface energies are unchecked. So these values are this method's, and aren't known to be a real contact's.", "properties": {}}, "notes": ["every interface is clean and at 0 K; the search lets the outer 3 to 4 Å of each crystal mix, which for a reactive metal can take up most or all of the contact, as that may be only 11 Å thick", "the search is short and can miss the lowest arrangement, and the barriers have no image lowering or band bending", "the k-mesh is shifted to leave out the zone's centre, so states at a band's very edge aren't sampled; a negative barrier means that the Fermi level lies in the band, and its size is rough", "VASP supplied the band edges' small steps from the k-mesh to the true extrema, and the spin–orbit shift"], "caution": "Some of these results are doubtful; see the notes after them.", "electron_barrier_eV": 0.84, "hole_barrier_eV": 0.28, "hse06_band_gap_eV": 1.12, "interface_energy_J_per_m2": 0.09, "interface_energy_with_no_reservoir_J_per_m2": 0.43, "values_are": "means over the cells", "cells_without_a_result": 0, "barrier_standard_error_eV": 0.14, "barrier_standard_error_is": "from the 0.14 eV by which such a contact's cells usually scatter", "chemical_potentials_against_the_elements_eV": {"Si": 0.0, "Ti": -1.84, "Pt": -0.61}, "cells": [{"contact_face": "(111)", "contact_strains_percent": [4.0, 4.0], "area_angstrom2": 115.3, "formula": "Pt74Si152Ti22", "electron_barrier_eV": 0.84, "hole_barrier_eV": 0.28, "interface_energy_J_per_m2": 0.09, "rough_electron_barriers_at_the_semiconductors_upper_and_lower_faces_from_the_field_in_its_middle_eV": [0.97, 0.7], "k_mesh": [4, 4, 1], "largest_force_eV_per_angstrom": 0.061, "relaxation_settled": true, "thickest_mixed_layer_angstrom": 3.3, "contact_atoms": 96, "contact_atoms_over_3.6_angstrom_from_the_semiconductors": 41, "structure_from_the_learned_potential": {"lattice_angstrom": [[11.539, 0.0, 0.0], [-5.77, 9.993, 0.0], [-4.135, 4.226, 39.53]], "species": ["Ti", "Ti", "Ti", "Ti", "Pt", "Pt", "Pt", "Pt", "Pt", "Pt", "Pt", "Pt", "Pt", "Pt", "Pt", "Pt", "Si", "Si", "Pt", "Pt", "Ti", "Pt", "Pt", "Pt", "Ti", "Pt", "Pt", "Pt", "Pt", "Pt", "Pt", "Si", "Si", "Si", "Si", "Si", "Si", "Si", "Pt", "Si", "Si", "Si", "Si", "Si", "Si", "Si", "Si", "Si", "Si", "Si", "Si", "Si", "Si", "Si", "Si", "Si", "Si", "Si", "Si", "Si", "Si", "Si", "Si", "Si", "Si", "Si", "Si", "Si", "Si", "Si", "Si", "Si", "Si", "Si", "Si", "Si", "Si", "Si", "Si", "Si", "Si", "Si", "Si", "Si", "Si", "Si", "Si", "Si", "Si", "Si", "Si", "Si", "Si", "Si", "Si", "Si", "Si", "Si", "Si", "Si", "Si", "Si", "Si", "Si", "Si", "Si", "Si", "Si", "Si", "Si", "Si", "Si", "Si", "Si", "Si", "Si", "Si", "Si", "Si", "Si", "Si", "Si", "Si", "Si", "Si", "Si", "Si", "Si", "Si", "Si", "Si", "Si", "Si", "Si", "Si", "Si", "Si", "Si", "Si", "Si", "Si", "Si", "Si", "Si", "Si", "Si", "Si", "Si", "Si", "Si", "Si", "Si", "Si", "Si", "Si", "Si", "Si", "Si", "Si", "Si", "Si", "Si", "Si", "Si", "Si", "Si", "Si", "Si", "Si", "Pt", "Pt", "Pt", "Pt", "Si", "Si", "Si", "Si", "Si", "Si", "Pt", "Si", "Si", "Pt", "Pt", "Pt", "Pt", "Ti", "Ti", "Pt", "Ti", "Ti", "Pt", "Pt", "Pt", "Pt", "Si", "Si", "Si", "Si", "Si", "Pt", "Pt", "Pt", "Pt", "Pt", "Pt", "Pt", "Pt", "Pt", "Pt", "Pt", "Pt", "Ti", "Ti", "Ti", "Ti", "Ti", "Ti", "Ti", "Ti", "Pt", "Pt", "Pt", "Pt", "Pt", "Pt", "Pt", "Pt", "Pt", "Pt", "Pt", "Pt", "Ti", "Ti", "Ti", "Ti", "Pt", "Pt", "Pt", "Pt", "Pt", "Pt", "Pt", "Pt", "Pt", "Pt", "Pt", "Pt"], "cartesian_positions_angstrom": [[5.474, 4.259, -17.457], [-3.325, 9.162, -17.349], [2.49, 9.199, -17.318], [-0.346, 4.167, -17.208], [6.892, 6.786, -17.31], [9.867, 1.84, -17.221], [2.638, 4.291, -17.31], [-1.776, 6.831, -17.239], [5.41, 9.176, -17.272], [1.112, 6.757, -17.237], [4.057, 6.677, -17.239], [8.312, 4.26, -17.159], [1.235, 1.708, -17.164], [-0.249, 9.33, -17.144], [6.936, 1.747, -17.131], [4.062, 1.836, -17.086], [0.341, 8.034, -15.186], [2.49, 1.101, -15.133], [8.84, 0.498, -15.126], [-2.116, 8.931, -15.11], [3.867, 5.025, -15.122], [6.335, 3.582, -15.072], [-0.484, 5.823, -15.01], [1.359, 3.611, -15.009], [5.595, 0.954, -14.926], [2.716, 7.562, -14.932], [5.486, 7.41, -14.897], [9.605, 3.218, -14.771], [-3.434, 6.444, -14.757], [0.182, 0.32, -14.754], [3.891, 2.548, -14.002], [-4.121, 8.622, -13.834], [1.602, 5.682, -13.838], [6.196, 5.5, -13.715], [7.755, 2.134, -13.689], [4.185, 8.98, -13.674], [-0.087, 2.357, -13.635], [-2.065, 5.141, -13.467], [1.136, 9.472, -13.447], [3.84, 2.262, -11.65], [-0.023, 8.933, -11.489], [-3.879, 8.848, -11.467], [1.876, 5.6, -11.472], [5.828, 5.502, -11.394], [3.893, 8.909, -11.353], [7.732, 2.218, -11.328], [0.013, 2.251, -11.306], [-1.924, 5.504, -11.194], [3.812, 0.051, -10.748], [3.862, 6.646, -10.69], [1.975, 3.372, -10.669], [5.744, 3.278, -10.636], [0.001, 6.73, -10.62], [1.916, 9.978, -10.604], [-5.729, 10.003, -10.568], [7.684, 6.67, -10.549], [9.629, 3.296, -10.461], [-1.933, 10.009, -8.339], [3.852, 6.652, -8.302], [1.945, 3.349, -8.29], [5.766, 3.315, -8.27], [-0.0, 6.685, -8.257], [1.932, 9.981, -8.235], [-5.745, 9.995, -8.224], [7.691, 6.672, -8.21], [9.626, 3.319, -8.147], [5.762, 1.096, -7.478], [1.944, 1.13, -7.471], [3.859, 4.444, -7.468], [-1.921, 7.801, -7.47], [1.937, 7.761, -7.465], [0.024, 4.457, -7.462], [5.759, 7.77, -7.457], [7.681, 4.438, -7.451], [9.626, 1.088, -7.439], [7.693, 4.442, -5.104], [5.77, 7.773, -5.104], [9.616, 1.11, -5.104], [0.0, 4.442, -5.104], [-1.923, 7.773, -5.104], [1.923, 1.11, -5.104], [3.846, 4.442, -5.104], [1.923, 7.773, -5.104], [5.77, 1.11, -5.104], [-1.923, 5.552, -4.318], [-3.846, 8.883, -4.318], [0.0, 2.221, -4.318], [1.923, 5.552, -4.318], [0.0, 8.883, -4.318], [3.846, 2.221, -4.318], [5.77, 5.552, -4.318], [3.846, 8.883, -4.318], [7.693, 2.221, -4.318], [-1.923, 5.552, -1.963], [-3.846, 8.883, -1.963], [0.0, 2.221, -1.963], [1.923, 5.552, -1.963], [0.0, 8.883, -1.963], [3.846, 2.221, -1.963], [5.77, 5.552, -1.963], [3.846, 8.883, -1.963], [7.693, 2.221, -1.963], [0.0, 6.662, -1.178], [-1.923, 9.993, -1.178], [1.923, 3.331, -1.178], [3.846, 6.662, -1.178], [1.923, 9.993, -1.178], [5.77, 3.331, -1.178], [-3.846, 6.662, -1.178], [0.0, 0.0, -1.178], [-1.923, 3.331, -1.178], [0.0, 6.662, 1.178], [-1.923, 9.993, 1.178], [1.923, 3.331, 1.178], [3.846, 6.662, 1.178], [1.923, 9.993, 1.178], [5.77, 3.331, 1.178], [-3.846, 6.662, 1.178], [5.77, 9.993, 1.178], [-1.923, 3.331, 1.178], [1.923, 7.773, 1.963], [5.77, 1.11, 1.963], [3.846, 4.442, 1.963], [5.77, 7.773, 1.963], [9.616, 1.11, 1.963], [7.693, 4.442, 1.963], [-1.923, 7.773, 1.963], [1.923, 1.11, 1.963], [0.0, 4.442, 1.963], [1.923, 7.773, 4.318], [5.77, 1.11, 4.318], [3.846, 4.442, 4.318], [5.77, 7.773, 4.318], [9.616, 1.11, 4.318], [7.693, 4.442, 4.318], [-1.923, 7.773, 4.318], [1.923, 1.11, 4.318], [0.0, 4.442, 4.318], [3.846, 8.883, 5.104], [7.693, 2.221, 5.104], [5.77, 5.552, 5.104], [-3.846, 8.883, 5.104], [0.0, 2.221, 5.104], [-1.923, 5.552, 5.104], [0.0, 8.883, 5.104], [3.846, 2.221, 5.104], [1.923, 5.552, 5.104], [-0.006, 2.218, 7.41], [-1.84, 5.548, 7.413], [7.747, 2.23, 7.44], [-3.862, 8.856, 7.45], [5.727, 5.51, 7.475], [3.82, 8.88, 7.502], [0.0, 8.93, 7.514], [3.771, 2.202, 7.506], [1.908, 5.559, 7.511], [-3.818, 6.586, 8.104], [5.78, 3.249, 8.192], [0.016, 0.024, 8.231], [3.834, 6.662, 8.323], [-2.001, 9.972, 8.337], [7.691, 0.065, 8.355], [-1.868, 3.361, 8.302], [1.822, 3.331, 8.376], [0.01, 6.711, 8.376], [-3.202, 6.014, 10.276], [6.082, 2.588, 10.426], [0.773, 0.479, 10.443], [0.722, 2.97, 10.566], [-2.566, 9.956, 10.638], [-1.457, 4.108, 10.554], [3.979, 6.765, 10.664], [7.441, 0.488, 10.703], [-0.014, 6.075, 10.746], [-0.306, 9.273, 11.069], [3.864, 2.15, 11.238], [3.299, 8.865, 11.316], [8.861, 2.285, 11.459], [6.153, 6.423, 11.38], [7.392, 4.244, 11.629], [2.198, 5.638, 11.631], [-2.767, 7.776, 11.72], [5.582, 8.899, 12.041], [4.672, 4.403, 12.168], [2.114, 3.396, 12.523], [-0.524, 7.492, 12.692], [0.884, 1.1, 13.128], [-2.086, 5.335, 13.174], [1.745, 9.178, 13.259], [6.848, 2.026, 13.295], [4.178, 6.839, 13.453], [-3.014, 9.393, 13.451], [9.952, 2.196, 13.578], [4.196, 1.873, 13.557], [7.169, 6.983, 13.532], [0.07, 3.966, 13.607], [1.592, 6.688, 13.722], [4.112, 9.765, 13.766], [6.361, 4.742, 13.814], [-0.565, 9.723, 13.884], [-0.136, 5.925, 15.251], [8.395, 0.899, 15.498], [7.134, 3.414, 15.59], [-0.066, 0.98, 15.598], [1.41, 3.469, 15.551], [2.805, 6.056, 15.68], [-2.965, 5.921, 15.649], [4.313, 8.48, 15.744], [5.596, 6.025, 15.679], [-1.499, 8.443, 15.672], [2.732, 0.972, 15.733], [5.596, 1.054, 15.822], [4.177, 3.555, 15.68], [-4.434, 8.598, 15.694], [1.339, 8.489, 15.828], [-1.605, 3.563, 15.814], [7.056, 5.126, 17.869], [9.926, 0.137, 17.851], [1.281, 5.081, 17.738], [4.082, 0.041, 17.821], [-1.514, 5.182, 17.847], [1.253, 0.191, 17.907], [4.205, 5.167, 17.902], [7.17, 0.164, 17.868], [-0.101, 2.694, 17.836], [-3.032, 7.649, 17.855], [5.698, 2.772, 17.917], [2.778, 7.653, 17.92], [8.561, 2.635, 17.843], [5.689, 7.619, 17.969], [2.793, 2.719, 17.853], [-0.079, 7.553, 17.843], [4.322, 6.874, 20.27], [7.118, 1.836, 20.189], [-1.509, 6.806, 20.201], [1.364, 1.811, 20.192], [7.19, 6.825, 20.131], [10.044, 1.835, 20.043], [1.318, 6.792, 20.101], [4.22, 1.825, 20.066], [8.536, 4.354, 20.049], [5.662, 9.322, 20.152], [2.752, 4.33, 20.107], [-0.139, 9.353, 19.97], [5.639, 4.37, 20.133], [2.824, 9.318, 20.071], [-0.133, 4.362, 20.131], [-3.03, 9.336, 20.079]]}, "structure_relaxed_in_r2scan": {"lattice_angstrom": [[11.539, 0.0, 0.0], [-5.77, 9.993, 0.0], [-4.102, 4.23, 39.468]], "species": ["Ti", "Ti", "Ti", "Ti", "Pt", "Pt", "Pt", "Pt", "Pt", "Pt", "Pt", "Pt", "Pt", "Pt", "Pt", "Pt", "Si", "Si", "Pt", "Pt", "Ti", "Pt", "Pt", "Pt", "Ti", "Pt", "Pt", "Pt", "Pt", "Pt", "Pt", "Si", "Si", "Si", "Si", "Si", "Si", "Si", "Pt", "Si", "Si", "Si", "Si", "Si", "Si", "Si", "Si", "Si", "Si", "Si", "Si", "Si", "Si", "Si", "Si", "Si", "Si", "Si", "Si", "Si", "Si", "Si", "Si", "Si", "Si", "Si", "Si", "Si", "Si", "Si", "Si", "Si", "Si", "Si", "Si", "Si", "Si", "Si", "Si", "Si", "Si", "Si", "Si", "Si", "Si", "Si", "Si", "Si", "Si", "Si", "Si", "Si", "Si", "Si", "Si", "Si", "Si", "Si", "Si", "Si", "Si", "Si", "Si", "Si", "Si", "Si", "Si", "Si", "Si", "Si", "Si", "Si", "Si", "Si", "Si", "Si", "Si", "Si", "Si", "Si", "Si", "Si", "Si", "Si", "Si", "Si", "Si", "Si", "Si", "Si", "Si", "Si", "Si", "Si", "Si", "Si", "Si", "Si", "Si", "Si", "Si", "Si", "Si", "Si", "Si", "Si", "Si", "Si", "Si", "Si", "Si", "Si", "Si", "Si", "Si", "Si", "Si", "Si", "Si", "Si", "Si", "Si", "Si", "Si", "Si", "Si", "Si", "Si", "Si", "Pt", "Pt", "Pt", "Pt", "Si", "Si", "Si", "Si", "Si", "Si", "Pt", "Si", "Si", "Pt", "Pt", "Pt", "Pt", "Ti", "Ti", "Pt", "Ti", "Ti", "Pt", "Pt", "Pt", "Pt", "Si", "Si", "Si", "Si", "Si", "Pt", "Pt", "Pt", "Pt", "Pt", "Pt", "Pt", "Pt", "Pt", "Pt", "Pt", "Pt", "Ti", "Ti", "Ti", "Ti", "Ti", "Ti", "Ti", "Ti", "Pt", "Pt", "Pt", "Pt", "Pt", "Pt", "Pt", "Pt", "Pt", "Pt", "Pt", "Pt", "Ti", "Ti", "Ti", "Ti", "Pt", "Pt", "Pt", "Pt", "Pt", "Pt", "Pt", "Pt", "Pt", "Pt", "Pt", "Pt"], "cartesian_positions_angstrom": [[5.491, 4.303, -17.398], [-3.341, 9.17, -17.292], [2.504, 9.231, -17.265], [-0.317, 4.194, -17.185], [6.858, 6.838, -17.291], [9.846, 1.864, -17.223], [2.605, 4.307, -17.306], [-1.814, 6.857, -17.216], [5.345, 9.171, -17.26], [1.068, 6.77, -17.229], [4.062, 6.663, -17.204], [8.26, 4.236, -17.127], [1.226, 1.748, -17.134], [-0.27, 9.335, -17.117], [6.935, 1.719, -17.11], [4.071, 1.909, -17.025], [0.326, 8.027, -15.179], [2.419, 1.1, -15.09], [8.86, 0.499, -15.104], [-2.15, 8.956, -15.074], [3.834, 4.988, -15.102], [6.182, 3.495, -15.047], [-0.495, 5.826, -15.014], [1.371, 3.613, -14.995], [5.59, 0.912, -14.88], [2.691, 7.541, -14.892], [5.464, 7.389, -14.877], [9.691, 3.187, -14.781], [-3.429, 6.442, -14.752], [0.164, 0.278, -14.752], [3.85, 2.515, -13.975], [-4.138, 8.604, -13.809], [1.574, 5.676, -13.79], [6.208, 5.465, -13.732], [7.779, 2.186, -13.715], [4.152, 8.946, -13.645], [-0.034, 2.308, -13.613], [-2.068, 5.109, -13.47], [1.127, 9.434, -13.444], [3.827, 2.249, -11.62], [-0.027, 8.956, -11.464], [-3.867, 8.833, -11.452], [1.879, 5.594, -11.441], [5.823, 5.489, -11.406], [3.892, 8.903, -11.33], [7.733, 2.228, -11.354], [0.019, 2.236, -11.284], [-1.917, 5.512, -11.2], [3.807, 0.049, -10.73], [3.868, 6.637, -10.686], [1.967, 3.366, -10.652], [5.745, 3.272, -10.647], [0.001, 6.737, -10.625], [1.922, 9.996, -10.599], [-5.722, 9.989, -10.563], [7.678, 6.65, -10.554], [9.627, 3.298, -10.475], [-1.933, 10.004, -8.325], [3.853, 6.649, -8.298], [1.945, 3.348, -8.275], [5.763, 3.309, -8.275], [-0.001, 6.689, -8.256], [1.934, 9.986, -8.231], [-5.741, 9.99, -8.217], [7.692, 6.664, -8.211], [9.626, 3.321, -8.156], [5.761, 1.096, -7.476], [1.944, 1.127, -7.467], [3.86, 4.442, -7.468], [-1.925, 7.797, -7.471], [1.937, 7.764, -7.469], [0.02, 4.459, -7.466], [5.761, 7.765, -7.458], [7.678, 4.432, -7.457], [9.629, 1.092, -7.443], [7.693, 4.442, -5.104], [5.77, 7.773, -5.104], [9.616, 1.11, -5.104], [0.0, 4.442, -5.104], [-1.923, 7.773, -5.104], [1.923, 1.11, -5.104], [3.846, 4.442, -5.104], [1.923, 7.773, -5.104], [5.77, 1.11, -5.104], [-1.923, 5.552, -4.318], [-3.846, 8.883, -4.318], [0.0, 2.221, -4.318], [1.923, 5.552, -4.318], [0.0, 8.883, -4.318], [3.846, 2.221, -4.318], [5.77, 5.552, -4.318], [3.846, 8.883, -4.318], [7.693, 2.221, -4.318], [-1.923, 5.552, -1.963], [-3.846, 8.883, -1.963], [0.0, 2.221, -1.963], [1.923, 5.552, -1.963], [0.0, 8.883, -1.963], [3.846, 2.221, -1.963], [5.77, 5.552, -1.963], [3.846, 8.883, -1.963], [7.693, 2.221, -1.963], [0.0, 6.662, -1.178], [-1.923, 9.993, -1.178], [1.923, 3.331, -1.178], [3.846, 6.662, -1.178], [1.923, 9.993, -1.178], [5.77, 3.331, -1.178], [-3.846, 6.662, -1.178], [0.0, 0.0, -1.178], [-1.923, 3.331, -1.178], [0.0, 6.662, 1.178], [-1.923, 9.993, 1.178], [1.923, 3.331, 1.178], [3.846, 6.662, 1.178], [1.923, 9.993, 1.178], [5.77, 3.331, 1.178], [-3.846, 6.662, 1.178], [5.77, 9.993, 1.178], [-1.923, 3.331, 1.178], [1.923, 7.773, 1.963], [5.77, 1.11, 1.963], [3.846, 4.442, 1.963], [5.77, 7.773, 1.963], [9.616, 1.11, 1.963], [7.693, 4.442, 1.963], [-1.923, 7.773, 1.963], [1.923, 1.11, 1.963], [0.0, 4.442, 1.963], [1.923, 7.773, 4.318], [5.77, 1.11, 4.318], [3.846, 4.442, 4.318], [5.77, 7.773, 4.318], [9.616, 1.11, 4.318], [7.693, 4.442, 4.318], [-1.923, 7.773, 4.318], [1.923, 1.11, 4.318], [0.0, 4.442, 4.318], [3.846, 8.883, 5.104], [7.693, 2.221, 5.104], [5.77, 5.552, 5.104], [-3.846, 8.883, 5.104], [0.0, 2.221, 5.104], [-1.923, 5.552, 5.104], [0.0, 8.883, 5.104], [3.846, 2.221, 5.104], [1.923, 5.552, 5.104], [-0.028, 2.198, 7.402], [-1.837, 5.545, 7.412], [7.741, 2.224, 7.441], [-3.868, 8.837, 7.449], [5.716, 5.503, 7.482], [3.782, 8.87, 7.5], [-0.008, 8.934, 7.527], [3.762, 2.186, 7.5], [1.882, 5.532, 7.507], [-3.821, 6.574, 8.099], [5.769, 3.242, 8.18], [-0.015, -0.009, 8.197], [3.801, 6.647, 8.29], [-2.011, 9.966, 8.329], [7.675, 0.068, 8.365], [-1.881, 3.353, 8.274], [1.804, 3.294, 8.347], [0.002, 6.709, 8.379], [-3.262, 6.034, 10.291], [6.037, 2.588, 10.421], [0.742, 0.413, 10.392], [0.723, 2.941, 10.538], [-2.597, 9.944, 10.643], [-1.458, 4.105, 10.538], [3.945, 6.783, 10.631], [7.444, 0.515, 10.737], [-0.0, 6.057, 10.761], [-0.328, 9.305, 11.036], [3.86, 2.136, 11.25], [3.283, 8.877, 11.31], [8.885, 2.274, 11.436], [6.102, 6.391, 11.402], [7.393, 4.212, 11.635], [2.216, 5.631, 11.63], [-2.739, 7.776, 11.764], [5.555, 8.851, 12.019], [4.653, 4.438, 12.205], [2.123, 3.396, 12.441], [-0.469, 7.527, 12.676], [0.878, 1.116, 12.911], [-2.048, 5.322, 13.128], [1.795, 9.189, 13.289], [6.784, 2.036, 13.249], [4.112, 6.835, 13.453], [-3.049, 9.409, 13.486], [10.024, 2.241, 13.512], [4.191, 1.846, 13.553], [7.226, 6.967, 13.5], [0.158, 3.993, 13.659], [1.579, 6.712, 13.721], [4.175, 9.831, 13.76], [6.386, 4.747, 13.812], [-0.559, 9.702, 13.863], [-0.081, 5.941, 15.344], [8.503, 0.963, 15.512], [7.152, 3.451, 15.597], [-0.044, 1.033, 15.593], [1.409, 3.507, 15.632], [2.859, 6.044, 15.679], [-2.916, 5.953, 15.641], [4.375, 8.526, 15.724], [5.662, 6.047, 15.677], [-1.496, 8.486, 15.693], [2.742, 1.002, 15.744], [5.677, 1.039, 15.77], [4.186, 3.519, 15.645], [-4.42, 8.59, 15.675], [1.346, 8.473, 15.801], [-1.591, 3.569, 15.791], [7.118, 5.174, 17.848], [9.982, 0.206, 17.821], [1.321, 5.147, 17.776], [4.132, 0.144, 17.809], [-1.494, 5.193, 17.857], [1.252, 0.208, 17.888], [4.22, 5.176, 17.88], [7.202, 0.156, 17.833], [-0.08, 2.72, 17.853], [-2.997, 7.67, 17.841], [5.697, 2.749, 17.882], [2.807, 7.67, 17.887], [8.564, 2.666, 17.831], [5.707, 7.626, 17.962], [2.828, 2.712, 17.861], [-0.054, 7.572, 17.847], [4.297, 6.873, 20.23], [7.094, 1.841, 20.135], [-1.509, 6.802, 20.171], [1.34, 1.817, 20.161], [7.224, 6.836, 20.092], [10.046, 1.858, 20.02], [1.352, 6.803, 20.091], [4.25, 1.845, 20.068], [8.551, 4.37, 20.047], [5.668, 9.328, 20.132], [2.762, 4.336, 20.08], [-0.115, 9.369, 19.947], [5.658, 4.381, 20.078], [2.85, 9.337, 20.046], [-0.115, 4.373, 20.138], [-3.006, 9.367, 20.021]]}}], "notes_on_the_results": {"notes": ["at hole barriers under 0.25 eV the Fermi level is inside r²SCAN's own valence band, whose holes may hold the barrier up", "in its cell the two crystals have mixed, so the interface isn't abrupt: the barrier there is that of the mixed layer found, and not of the contact's own crystal and face, and the interface energy includes the heat of that reaction, as far as this thin cell and short search let it go", "the search could add or remove atoms at the chemical potentials given, as if from a reservoir, and the interface energy includes what that gained; had the two crystals been their only source, with pure elements left over, the same cells would give 0.43 J/m², or less if those elements reacted in turn"]}, "run_times": ["structure search with the learned potential PET-MAD, 3 runs (186 to 248 atoms): 626 to 977 s each on 16 vCPUs (AMD EPYC, Intel Xeon).", "r²SCAN relaxation in our DFT code (248 atoms): 456 s on 16 vCPUs (AMD EPYC).", "r²SCAN single point in our DFT code (248 atoms): 3,236 s on 60 vCPUs (Intel Xeon)."]}